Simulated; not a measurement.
{"formula": "Y4Fe2In5", "space_group": "P2/m", "property": "magnetic ground state among collinear orders", "method": {"name": "r²SCAN", "program": "dft", "known_error": "On metals of V to Ni other than oxides and halides in our tests, it told rightly whether a magnet has a net moment or is an antiferromagnet in 82 of 96, made strong magnets' net moments 14% too large on average, and gave moments to 13 of 22 that have no magnetic order. Its competing phases and elements may have used any of our builds. Put on one zero, their energies agreed within 0.13 meV per atom in nine of ten, but about one magnetic run in fifty ended in another state."}, "notes": ["The moments are spins alone, and a site's is that within a sphere whose radius is about 0.4 of its atom's shortest bond.", "A label such as Y1 counts that element's sites, in the structure's order.", "r²SCAN puts the magnetic metals Cr, Fe and Co too low in energy beside many of their compounds, so one that has been made can seem unstable, most of all where that element is among its competing phases.", "Plain r²SCAN's moments in the antiferromagnetic metals that we tested were about right where the measured ones are large, but 1 to 2 μB too high where those are about 2 μB or less. Plain r²SCAN also gives moments, small or large, to many metals that have no magnetic order."], "caution": "Some of these results are doubtful; see the notes after them.", "structure": {"cell": {"a": 7.615, "b": 3.651, "c": 9.555, "beta": 95.25}, "sites": [["Y", "2m", 0.2636, 0, 0.5599], ["Y", "2m", 0.3308, 0, 0.1469], ["Fe", "2n", 0.4417, 0.5, 0.3824], ["In", "1b", 0, 0.5, 0], ["In", "2n", 0.0603, 0.5, 0.3155], ["In", "2n", 0.3248, 0.5, 0.8452]], "relaxed_in": "r²SCAN", "starting_structure": "a calculated one from the Alexandria database"}, "values": {"magnetic_order": "antiferromagnetic", "kind_of_order_is_decided_in_this_method": false, "net_moment_μB_per_formula_unit": 0.0, "site_moments_μB": {"Y1": [0.22, -0.22], "Y2": [0.14, -0.14], "Fe": [2.47, -2.47]}, "list_of_orders": [{"order": "the ground state's order (spins opposed in none of the Fe–Fe pairs at 2.35 Å, none at 3.65 Å, all at 7.27 Å, none at 7.30 Å and none at 7.45 Å)", "energy_meV_per_magnetic_atom": -0.9}, {"order": "spins opposed in none of the Fe–Fe pairs at 2.35 Å, none at 3.65 Å, all at 7.27 Å, none at 7.30 Å and all at 7.45 Å", "energy_meV_per_magnetic_atom": -0.5}, {"order": "parallel spins", "energy_meV_per_magnetic_atom": 0}, {"order": "spins opposed in none of the Fe–Fe pairs at 2.35 Å, none at 3.65 Å, none at 7.27 Å, none at 7.30 Å and all at 7.45 Å", "energy_meV_per_magnetic_atom": 7.9}, {"order": "spins opposed in all of the Fe–Fe pairs at 2.35 Å, none at 3.65 Å, none at 7.27 Å, none at 7.30 Å and all at 7.45 Å", "energy_meV_per_magnetic_atom": 290}]}, "ground_state": {"method": "r²SCAN", "program": "dft", "energy_above_hull_meV_per_atom": 157}, "notes_on_the_results": {"notes": ["By their coarse meshes of k-points, the list's energies can be several meV off.", "The magnetic order is undecided, since the lowest states are too close to rank with confidence. One of them has a net moment of 3.1 μB per formula unit, and the values are for another. Spins are parallel out to 4.34 Å, and opposed in all of the Fe–Fe pairs at 7.28 Å and in none at 7.30 Å. The spins form alternating (120) layers, 1.8 Å apart.", "This is the lowest state found from 18 collinear starts. The list's distances and energies, per Fe, are from rougher runs with fewer k-points, on the structure relaxed from parallel spins. With the two compared states relaxed and with the full k-points, this state lies 1.0 meV per Fe below parallel spins. The list leaves out further states, from +90 up."]}}